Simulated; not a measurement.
{"formula": "TaPtAl", "space_group": "F-43m", "property": "refractive index and optical absorption", "method": {"name": "r²SCAN by independent particles, moved to HSE06's gap, without excitons, local fields, phonons or spin–orbit coupling", "program": "dft", "known_error": "In our tests on 54 crystals with direct gaps over 1.2 eV, it missed the refractive index measured below the gap by 3% on average, while Abbe numbers were about a quarter too high, and absorption near the edge was often only half the measured."}, "notes": ["The onsets share the error of HSE06's gap. In our tests on nine compounds of Pd, Pt or Ir without moments, none an oxide, fluoride or chloride, HSE06 missed the measured gap by 0.3 eV on average, either way.", "The remaining notes are on the crystal's structure and ground state.", "In an intermetallic compound, boride, carbide or silicide of a transition metal, the gap in r²SCAN can be too wide as well as too narrow.", "With spin–orbit coupling a gap in r²SCAN is usually too narrow, so it needn't be nearer the real one than the gap without."], "caution": "Some of these results are doubtful; see the notes after them.", "values": {"refractive_index_at_long_wavelengths": 4.23, "electronic_permittivity": 17.9, "refractive_index_at_589_nm": 5.2, "abbe_number": null, "onset_of_direct_absorption_at_1_per_μm_eV": 1.21, "onset_above_band_gap_eV": 0.0, "onset_of_direct_absorption_at_10_per_μm_eV": 1.66, "direct_absorption_at_589_nm_per_μm": 25, "efficiency_of_an_ideal_solar_cell_0.5_μm_thick_by_direct_absorption_percent": 33.0}, "structure": {"cell": {"a": 6.035}, "sites": [["Ta", "4a", 0, 0, 0], ["Pt", "4c", 0.25, 0.25, 0.25], ["Al", "4b", 0.5, 0.5, 0.5]], "relaxed_in": "r²SCAN", "starting_structure": "a calculated one from the Alexandria database"}, "ground_state": {"method": "r²SCAN", "program": "dft", "energy_above_hull_meV_per_atom": 26, "magnetic_order": "none"}, "notes_on_the_results": {"notes": ["Every transition is moved up by 0.38 eV, which makes the least direct gap 1.21 eV, as in HSE06. That is also its band gap.", "The transition across r²SCAN's least direct gap, at X, is allowed: its Kane energy 2|p|²/m is 3.62 eV, as a mean over polarisations. That is summed over the 2 transitions within about 0.03 eV of the lowest.", "Up to 8 eV, the mean ε₂, smoothed by 0.1 eV, has peaks of 43 at 3.2 eV and 19 at 6.7 eV.", "Light of 589 nm lies above the direct gap, so the index there is the real part of a complex one, which we haven't tested and which can change fast with the wavelength. The index doesn't rise from 656 nm to 486, where it is 5.12 and 5.04, so it has no Abbe number.", "Sunlight (AM1.5G) offers 39.7 mA/cm² above the band gap of 1.21 eV, of which a film 500 nm thick on a mirror, with no reflection at its front, absorbs 39.3. With only the radiative loss of a perfect absorber with that gap, a film's efficiency would be 33.0%.", "Spin–orbit coupling, which is left out, narrows the band gap by 0.09 eV, but hardly changes the least direct one."]}, "run_times": {"this_property": ["HSE06 single point with band energies (3 atoms, 7×7×7 k-mesh, bands at 4 k-points): 15 s on 16 vCPUs (AMD EPYC).", "r²SCAN single point with independent-particle optics, 2 runs (3 atoms, 8×8×8 k-mesh): 7 s (1 k-point for the optics, 15 empty bands) and 14 s (22 empty bands, k·p interpolation between the k-points) on 4 vCPUs (AMD EPYC).", "Together these used 5.4 vCPU-minutes."]}}